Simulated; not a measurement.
{"formula": "Ti3ZnAl", "space_group": "Cmcm", "property": "magnetic moments under pressure", "method": {"name": "r²SCAN, from cells of slightly less and more volume with the shape and atoms relaxed, at 0 K", "program": "dft", "known_error": "In our tests of r²SCAN on three strongly magnetic metals, the net moment's fall with pressure was within 12% of the measured one in two of them, but three times too small in YFe₂, and in 29 crystals whose d ln m/d ln V was 1 or more, another meta-GGA found no magnetic order in half, and typically differed by a factor of two in the rest."}, "notes": ["The remaining notes are on the crystal's structure and ground state.", "r²SCAN can give a metal moments that are too large, or that the real one lacks, and can choose the wrong order."], "structure": {"cell": {"a": 3.889, "b": 21.329, "c": 3.891}, "sites": [["Ti", "4c", 0, 0.0516, 0.25], ["Ti", "4c", 0, 0.2503, 0.25], ["Ti", "4c", 0, 0.4476, 0.25], ["Zn", "4c", 0, 0.8477, 0.25], ["Al", "4c", 0, 0.652, 0.25]], "relaxed_in": "r²SCAN", "starting_structure": "a calculated one from the Alexandria database"}, "values": {"log_moment_slope_with_log_volume": 1.1, "hydrostatic_bulk_modulus_GPa": 112}, "ground_state": {"method": "r²SCAN", "program": "dft", "energy_above_hull_meV_per_atom": 23, "magnetic_order": "antiferromagnetic"}, "notes_on_the_results": {"notes": ["With 2% less and more volume (steps of 0.02 in ln V), and the shape and atoms relaxed, in the same magnetic order, the pressure changes by +2.33 and −2.15 GPa, which is a bulk modulus of 112 GPa. Each 1% of volume changes a by 0.34%, b by 0.30% and c by 0.36%.", "The integral of the spin density's size, which is 0.53 μB per atom, changes by −2.17% when squeezed and by +2.23% when stretched, so d ln m/d ln V is 1.10."]}, "run_times": {"this_property": ["r²SCAN relaxation in a fixed cell, 8 runs (20 atoms, 308 k-points, spin-polarised): from 32 s (1 step) to 69 s (4 steps) on 16 vCPUs, summing to 6.1 min."]}}